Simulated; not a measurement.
{"formula": "Hf4RuZn3", "space_group": "P4/mmm", "property": "orbital make-up of the electronic states", "method": {"name": "r²SCAN, with Löwdin's projections of the states", "program": "our DFT code", "known_error": "In our tests on 61 crystals, our DFT code and VASP agreed within 0.05 eV on a centre and 1 point on a share nine times in ten, but another choice of orbitals often changes a share by 10 to 60% of itself, and typically moves a centre by 0.1 eV, or by 0.3 for an early metal's d and 0.7 for a metal's p."}, "notes": ["Our DFT code projects the states on free atoms' orbitals, made orthogonal by Löwdin's method, and our own script averages over energy, so counts and shares are approximate.", "A shell's centre is the mean energy of the middle 80% of its filled states, over all its element's atoms, and its marks are the means around their 10% and 90% points. Its count includes its share of the bonds, so a formally empty shell has one too.", "In our tests against measurement (in arXiv:1505.05245 and arXiv:2007.11150), r²SCAN put the d states of Zn and Cd 1.6 to 3.2 eV too high.", "Energies are from the Fermi level, and states are counted down to −12 eV, or −17 for Hf 5d and Zn 3d. A shell may have gaps between its marks, so its centre is a mean and needn't be a level. Weight in a distant band can pull a mark far out, and the centre too.", "Densities of states are of both spins, and are converged to about 5%, except beside narrow peaks and in dips. Those at the Fermi level are averaged over about 0.1 eV, so beside a steep edge they take in its tail.", "The rest of the states lies in shells that aren't named, such as most elements' outer s, or in no orbital, as between the atoms. Most metals' empty p shells aren't projected on, so their neighbours' counts and shares take in part of that weight.", "These states are calculated without spin–orbit coupling, which would split Hf 5d."], "values": {"filled_shells": {"Hf 5d": {"electrons_per_atom": 3.4, "centre_eV": -2.33, "lower_mark_eV": -5.5, "upper_mark_eV": -0.5}, "Ru 4d": {"electrons_per_atom": 7.3, "centre_eV": -3.08, "lower_mark_eV": -4.4, "upper_mark_eV": -1.9}, "Zn 3d": {"electrons_per_atom": 9.9, "centre_eV": -7.52, "lower_mark_eV": -7.7, "upper_mark_eV": -7.3}}, "states_at_the_fermi_level_per_eV_per_atom": 0.27, "mean_states_per_eV_per_atom_in_ranges_from_the_fermi_level": {"−1.5 to 0 eV": 0.59, "−0.3 to 0 eV": 0.36, "0 to 0.3 eV": 0.3, "0 to 1.5 eV": 0.73}, "shares_at_the_fermi_level_percent": {"Hf 5d": 73, "Ru 4d": 9, "Zn 3d": 1, "the rest": 17}, "states_at_the_fermi_level_per_eV_per_atom_of_its_element": {"Hf 5d": 0.4, "Ru 4d": 0.19, "Zn 3d": 0.008}}, "structure": {"cell": {"a": 3.257, "c": 13.151}, "sites": [["Hf", "2g", 0, 0, 0.1217], ["Hf", "2g", 0, 0, 0.3744], ["Ru", "1c", 0.5, 0.5, 0], ["Zn", "1d", 0.5, 0.5, 0.5], ["Zn", "2h", 0.5, 0.5, 0.2496]], "relaxed_in": "r²SCAN", "starting_structure": "a calculated one from the Alexandria database"}, "ground_state": {"method": "r²SCAN", "program": "our DFT code", "energy_above_hull_meV_per_atom": 22, "magnetic_order": "none"}, "notes_on_the_results": {"notes": ["Within 1.5 eV of the Fermi level the density of states, per eV and atom and averaged over about 0.1 eV, is highest (1.13) at +1.25 eV. Within 1.5 eV of the Fermi level it is lowest (0.24) at +0.05 eV."]}, "run_times": {"this_property": ["Our DFT code, r²SCAN single point with density of states (8 atoms, 363 k-points, 2,000-point k-mesh for the density of states): 16 s on 16 vCPUs (AMD EPYC)."]}}